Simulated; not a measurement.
{"formula": "Cu3CdTi4O12", "space_group": "Im-3", "property": "the electronic and static permittivities, Born charges and optical vibrations at Γ", "method": {"name": "the dielectric response, starting from the crystal as relaxed in HSE06+D3", "program": "our DFT code", "run_in": "HSE06+D3", "as_run": ["Our DFT code calculated the response to a field and the vibrations at Γ by perturbation theory in HSE06+D3, for the relaxed crystal, in its magnetic order. The force constants come from a coarser k-mesh than usual, on which soft polar vibrations come out too soft."], "by_quantity": ["birefringence: HSE06+D3, of the electrons alone, at long wavelengths; in size", "refractive index: HSE06+D3, of the electrons alone, at long wavelengths"], "in_general": "Perturbation theory gives the electronic permittivity and, except in most magnets, the Born charges. Where it can't take the ground state's functional, another stands in. Harmonic vibrations give the ions' part. Against measurements, r²SCAN's electronic permittivity was typically 5% off (HSE06's 2%), at worst 31% high or 66% low, and the top frequency 3%. Across 120 crystals, r²SCAN's static permittivity was typically 4% off below 20, and 21% above. Our DFT code gives the electrons' response and force constants. A repeat uses VASP. Our own scripts take slopes where runs give only forces or Berry phases, impose symmetry and sum rules, find the modes, and apply Gonze and Lee's formulas."}, "notes": ["Our DFT code calculated the response to a field and the vibrations at Γ by perturbation theory in HSE06+D3, for the relaxed crystal, in its magnetic order. The force constants come from a coarser k-mesh than usual, on which soft polar vibrations come out too soft."], "values": {"electronic_permittivity": 5.95, "static_permittivity": 138.2, "refractive_index": 2.439, "birefringence": 0, "lowest_optical_vibration_at_Γ_in_cm⁻¹": 70, "highest_vibration_at_Γ_without_the_longitudinal_shift_in_cm⁻¹": 780, "highest_vibration_at_Γ_with_the_longitudinal_shift_in_cm⁻¹": 780}, "structure": {"cell": {"a": 7.318}, "sites": [["Cu", "6b", 0, 0.5, 0.5], ["Cd", "2a", 0, 0, 0], ["Ti", "8c", 0.25, 0.25, 0.25], ["O", "24g", 0, 0.1798, 0.3039]], "relaxed_in": "HSE06+D3", "starting_structure": "a measured one from the Crystallography Open Database"}, "notes_on_the_results": {"notes": ["Electronic permittivity ε∞, with the ions held: 5.95. Well below the gap and above the vibrations, the mean gives a refractive index of 2.439.", "Born charges in e, as means over directions: Cu +2.09 (principal values +1.32, +2.40 and +2.55), Cd +2.69, Ti +6.59, O −2.94 (principal values −4.85, −2.29 and −1.70).", "Static permittivity, with the ions free and the cell held: 138. Of the 132 that the ions add to the mean, 58.3 comes from the vibration at 70 cm⁻¹ (kinetic energy 67% Cd, 13% O and 12% Cu), 36.2 from that at 120 cm⁻¹ (47% Cu, 35% Ti and 11% O) and 18.2 from that at 153 cm⁻¹ (57% Cu and 36% Ti). The polar vibrations' mean frequency, weighted by what each adds and taken over inverse squares, is 93 cm⁻¹.", "Optical vibrations at Γ, without the longitudinal shift, run from 70 to 780 cm⁻¹, and number 57. The lowest one's kinetic energy is 67% Cd, 13% O and 12% Cu, and the highest one's 100% O. With the field that a long polar wave brings, the polar vibrations reach 779 cm⁻¹ at most, so the highest frequency is still the 780 of one that isn't polar."]}, "run_times": {"this_calculation": ["Our DFT code, HSE06+D3 DFPT Γ-point phonons with their ground state (40 atoms, 3×3×3 k-mesh, spin-polarised): 2.4 h on 32 vCPUs (Intel Xeon).", "Our DFT code, HSE06 single point (40 atoms, 3×3×3 k-mesh, spin-polarised): 47 s on 16 vCPUs (AMD EPYC).", "Our DFT code, HSE06 DFPT permittivity and Born charges with their ground state (40 atoms, 3×3×3 k-mesh, spin-polarised): 7.7 min on 32 vCPUs (AMD EPYC).", "Together these used 82 vCPU-hours."]}}